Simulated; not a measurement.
{"formula": "K3In4Br8", "space_group": "C2/m", "property": "relaxed structure and formation energy", "method": {"name": "r²SCAN+rVV10", "program": "dft"}, "notes": ["A learned potential took the relaxation's first steps, and DFT finished it. No distortion of lower symmetry was looked for, except any that an order of spins or orbitals brings, so the crystal may be unstable against one.", "The hull is built from a list of measured and predicted phases of these elements, in the same method. Most of those were relaxed by a learned potential and then loosely by DFT, which in a few left the potential's cell as it was.", "A label such as K1 counts that element's sites, in the structure's order.", "The formation energy is relative to bcc K, fcc In and solid Br₂.", "Our list of phases has no other structure of this formula, so none was compared.", "Its gap is called direct or indirect in the zone of the magnetic cell, which is twice as large as the crystal's primitive cell and folds its bands.", "r²SCAN+rVV10 can choose the wrong magnetic order, or give one to a crystal that really has none."], "caution": "Some of these results are doubtful; see the notes after them.", "structure": {"cell": {"a": 13.023, "b": 13.034, "c": 9.199, "beta": 134.88}, "sites": [["K", "2a", 0, 0, 0], ["K", "4f", 0.25, 0.25, 0.5], ["In", "2b", 0, 0.5, 0], ["In", "2c", 0, 0, 0.5], ["In", "4e", 0.25, 0.25, 0], ["Br", "4g", 0, 0.2479, 0], ["Br", "4h", 0, 0.2257, 0.5], ["Br", "4i", 0.2238, 0, 0.4978], ["Br", "4i", 0.2239, 0, 0.9514]], "relaxed_in": "r²SCAN+rVV10", "before_relaxation": {"source": "a calculated one from the Alexandria database", "space_group": "C2/m", "cell": {"a": 13.293, "b": 13.309, "c": 9.399, "beta": 134.96}, "sites": [["K", "2a", 0, 0, 0], ["K", "4f", 0.25, 0.25, 0.5], ["In", "2b", 0, 0.5, 0], ["In", "2c", 0, 0, 0.5], ["In", "4e", 0.25, 0.25, 0], ["Br", "4g", 0, 0.2489, 0], ["Br", "4h", 0, 0.2245, 0.5], ["Br", "4i", 0.2231, 0, 0.4992], ["Br", "4i", 0.224, 0, 0.95]]}}, "values": {"formation_energy_eV_per_atom": -1.195, "energy_above_hull_meV_per_atom": 91, "cohesive_energy_eV_per_atom": 2.87, "band_gap_eV": 0.39, "gap_is_direct": false, "least_direct_gap_eV": 0.55, "density_g_per_cm3": 3.65, "volume_Å3_per_atom": 36.88, "magnetic_order": "antiferromagnetic", "kind_of_order_is_decided_in_this_method": true, "net_moment_μB_per_formula_unit": 0.0, "dimensions_of_bonding": 3, "is_polar": false, "nearest_neighbours_Å": {"In–Br": 2.93, "K–Br": 3.23}, "neighbours": {"K1 and K2": "6 Br at 3.23 to 3.27 Å [KBr₆ octahedron, angles 79 to 101°]", "In1 and In3": "6 Br at 3.26 to 3.30 Å [InBr₆ octahedron, angles 79 to 101°]", "In2": "6 Br (2 at 2.93 and 4 at 2.94 Å) [InBr₆ octahedron]", "Br1": "3 K (1 at 3.23 and 2 at 3.26 Å) and 3 In (2 at 3.26 and 1 at 3.29 Å)", "Br2": "3 In (1 at 2.94 and 2 at 3.27 Å) and 2 K at 3.27 Å", "Br3": "2 In at 2.93 and 3.29 Å and 3 K (1 at 3.26 and 2 at 3.27 Å)", "Br4": "4 In (1 at 2.94, 2 at 3.27 and 1 at 3.30 Å) and 1 K at 3.25 Å"}, "lowest_mixture_of_other_formulas": [{"formula": "InBr", "space_group": "Cmcm", "share_of_atoms": 0.4, "formation_energy_eV_per_atom": -0.741, "structure_is_from": "the Materials Project"}, {"formula": "KInBr3", "space_group": "P-3", "share_of_atoms": 0.333, "formation_energy_eV_per_atom": -1.383, "structure_is_from": "the Materials Project"}, {"formula": "KBr", "space_group": "Fm-3m", "share_of_atoms": 0.267, "formation_energy_eV_per_atom": -1.979, "structure_is_from": "the Materials Project"}], "energy_above_that_mixture_meV_per_atom": 91}, "notes_on_the_results": {"notes": ["Through their 6 Br, In1 and In2 each share edges with 6 In. Through its 6 Br, In3 shares edges with 4 In, and corners with 6 In (In–Br–In 169 to 179°). That count leaves out K.", "In r²SCAN+rVV10, a gap as narrow as this crystal's is often half the real one, or less."], "on_the_method": {"known_error": "On compounds with a large volume per atom in our tests, it missed measured formation enthalpies by 0.06 eV per atom and volumes by 1.7% on average. Its competing phases and elements may have used any of our builds. Put on one zero, their energies agreed within 0.13 meV per atom in nine of ten, but about one magnetic run in fifty ended in another state."}}, "run_times": {"relaxation_and_ground_state": ["The learned potential PET-MAD, first guess at the structure, which DFT may not use (15 atoms): 12 s on 4 vCPUs (Intel Xeon).", "r²SCAN+rVV10 single point, 2 runs (15 atoms): 17 s (3×3×3 k-mesh, light settings) and 34 s (16 k-points, spin-polarised) on 4 vCPUs (Intel Xeon).", "r²SCAN+rVV10 single point, 11 runs (spin-polarised, light settings): from 8 s (15 atoms, 3×3×3 k-mesh) to 27 s (30 atoms, 16 k-points) on 16 vCPUs (Intel Xeon), summing to 2.8 min.", "r²SCAN+rVV10 relaxation, 3 runs (spin-polarised): from 26 s (15 atoms, 4×4×4 k-mesh, 2 steps) to 84 s (30 atoms, 32 k-points, 2 steps) on 16 vCPUs (Intel Xeon), summing to 2.3 min.", "r²SCAN+rVV10 single point with band energies, 2 runs (30 atoms, 32 k-points, bands at 44 k-points, spin-polarised): 75 to 82 s each on 16 vCPUs (Intel Xeon).", "Together these used 2.1 vCPU-hours."]}}